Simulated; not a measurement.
{"material": "amorphous B₆₀N₄₀ at 2.316 g/cm³", "family": "covalent amorphous films", "design": {"base": "B", "second": "N", "second_percent": 40, "third": null, "third_percent": 0, "fourth": null, "fourth_percent": 0, "packing": 69}, "nominal_atomic_percent": {"B": 60.0, "N": 40.0}, "method": "Learned potentials (NEPs) cooled 6 melts of about 100 atoms (starting temperature 3800 to 4200 K) at 8.5 to 150 K/ps, at the design's density. Of several coolings of each, the amorphous one of lowest energy was annealed by the learned potential PET-MAD. The amorphous ones were 3 from NEP89. r²SCAN+rVV10 then relaxed each glass's atoms at 0 K. Springs hindered gas molecules from forming while it was hot, and where there is Si they also hinder any O from bonding to C or H. The density is an input. So fast a quench leaves far more dangling bonds than a real film has, and the composition may really crystallise or unmix. VASP then calculated the cells in r²SCAN+rVV10 at one k-point, without spin. A cell counts as relaxed if no force is over 0.15 eV/Å. A learned potential proposes how the ions follow a strain or a field, and directions in which it slides are pinned. That can leave one cell's modulus a fifth too high. The moduli are Voigt's averages, an upper bound. Neighbours are counted within 0.4 Å of the sum of their covalent radii but not across four-membered rings, and their means are over the atoms other than hydrogen. The mean bond length averages each kind of bond's median, and leaves out bonds to hydrogen. The formation energy is from the elements' crystals and molecules, whose runs had their own cutoff and k-meshes, with no correction. The electrons' responses are plain r²SCAN's. ε∞ and the Born charges are from our DFT code, by perturbation theory on a 6×6×6 mesh, and the ions' part of κ from its r²SCAN+rVV10 forces at one k-point, all with the cells as VASP had relaxed them. VASP's spectrum, of independent electrons on a 2×2×2 mesh, serves only to test each cell's gap and ε∞. No index is given.", "check_against_measurements": {"summary": "Against measurements on deposited films, at their measured densities, this method's mean error, and its root-mean-square error in a change, were: Young's modulus 15% high and 31% (9 cases, and 4 with no value); index 31% high and 76% (10 cases, and 7 with no value); dielectric constant κ 4% low and 23% (13 cases, and 1 with no value). Over amorphous materials of all sorts, they were 1% high and 2% for 50 bond lengths, and 1% high and 13% for 53 coordination numbers. The index did no better than predicting no change. No formation energy or thermal conductivity was compared. Those cases had ε∞, the Born charges and the forces from VASP, so κ with our DFT code's hasn't been compared with measurements.", "properties": {"Young's modulus": {"bar": "missed, with an error in a change of 31%, against a bar of 22% and 143% for predicting no change", "least_change_taken_as_resolved": "37%"}, "dielectric constant κ": {"bar": "missed, with an error in a change of 23%, against a bar of 15% and 40% for predicting no change", "least_change_taken_as_resolved": "27%"}, "mean bond length": {"bar": "missed, with an error in a change of 2.7% among films, against a bar of 2% and 22% for predicting no change", "least_change_taken_as_resolved": "4%"}, "mean coordination number": {"bar": "missed, with an error in a change of 13% (15% among films), against a bar of 10% and 69% for predicting no change", "least_change_taken_as_resolved": "17%"}}, "failed": {"refractive index": "an error in a change of 76%, against a bar of 3.5% and 18% for predicting no change"}}, "density_g_per_cm3": {"mean": 2.316, "standard_error": 0.0, "cells": 3}, "youngs_modulus_gpa": {"mean": 232.254, "standard_error": 10.894, "cells": 3}, "mean_coordination": {"mean": 3.567, "standard_error": 0.007, "cells": 3}, "mean_bond_length_angstrom": {"mean": 1.562, "standard_error": 0.004, "cells": 3}, "formation_energy_ev_per_atom": {"mean": -0.638, "standard_error": 0.019, "cells": 3}, "pressure_gpa": {"mean": -0.512, "standard_error": 1.127, "cells": 3}, "reuss_lower_bound_on_youngs_modulus_gpa": 213.502, "neighbours": {"B": {"B": {"number": 1.744, "median_distance_angstrom": 1.785}, "N": {"number": 2.1, "median_distance_angstrom": 1.469}}, "N": {"B": {"number": 3.15, "median_distance_angstrom": 1.469}}}, "notes_on_the_results": {"remarks": ["3 of the 6 melts ended with crystallites or stacked layers, and are left out.", "Cell 1 gave no ions' response. The learned potential, which proposes the ions' moves, kept sliding into other minima.", "HSE06's highest filled and lowest empty levels at Γ, which may be a defect's, lie 1.23 eV apart in the cells. It puts the six levels on each side of the gap 0.69 eV further apart, on average, than r²SCAN does."]}, "run_times": ["melt and quenches on learned NEPs in LAMMPS, and an anneal on PET-MAD-S 1.6, 6 runs (100 atoms): 5,758 to 7,219 s each on 4 vCPUs (AMD EPYC).", "r²SCAN response to a field in our DFT code, 2 runs (100 atoms): 49 to 51 s each on one H100.", "r²SCAN+rVV10 force constants in our DFT code, with no result, 2 runs: 188 to 461 s each on 8 vCPUs (AMD EPYC, Intel Xeon)."]}